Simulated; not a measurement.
{"formula": "Sr2CoTaO6", "space_group": "C2/m", "property": "spin–orbit splittings at the band edges", "method": {"name": "r²SCAN with spin–orbit coupling", "program": "dft", "known_error": "In our tests on 11 semiconductors with no atom heavier than tellurium, r²SCAN's split-off energies were typically 5% under the measured ones (in Carrier and Wei, arXiv:cond-mat/0403409), while its gaps are usually too narrow, and its spin splittings have had only one test against measurement (Sakano et al., arXiv:1205.3005)."}, "notes": ["The bands, and so the gap, were made self-consistent with spin–orbit coupling, with no atom moved.", "The crystal has an inversion, which with time reversal keeps every level twofold, so no band's spins are split.", "Coordinates of k are in the reciprocal axes of the conventional cell.", "The remaining notes are on the crystal's structure and ground state.", "In a compound of low-spin Fe, Co or Ni without moments, the gap in r²SCAN+U can be too wide as well as too narrow."], "structure": {"cell": {"a": 9.52, "b": 5.497, "c": 5.496, "beta": 125.26}, "sites": [["Sr", "4i", 0.25, 0, 0.75], ["Co", "2a", 0, 0, 0], ["Ta", "2d", 0, 0.5, 0.5], ["O", "4i", 0.2464, 0, 0.2436], ["O", "8j", 0.0014, 0.2464, 0.2479]], "relaxed_in": "r²SCAN+U (U = 2.3 eV on Co)", "starting_structure": "a calculated one from the Alexandria database"}, "values": {"r²SCAN_gap_without_the_coupling_eV": 1.68, "r²SCAN_gap_with_the_coupling_eV": 1.65, "valence_top_at": "zone-boundary point k = (0.5, 0.5, −0.5)", "conduction_bottom_at": "Γ", "valence_spin_splitting_meV": 0, "valence_spin_splitting_coefficient_α_eV_Å": 0, "conduction_spin_splitting_meV": 0, "conduction_spin_splitting_coefficient_α_eV_Å": 0}, "ground_state": {"method": "r²SCAN+U", "program": "dft", "energy_above_hull_meV_per_atom": 0, "magnetic_order": "none"}, "notes_on_the_results": {"notes": ["Without the coupling, neither edge is a threefold level that lies clear of the other bands, so no split-off energy is given.", "The remaining notes are on the crystal's structure and ground state.", "The crystal's structure is within 0.1 Å of space group Fm-3m.", "The crystal's relaxation began in space group C2 with 40 atoms in the primitive cell, and ended within 0.03 Å of the higher symmetry of space group C2/m."]}, "run_times": {"this_property": ["r²SCAN single point, 2 runs: 42 s (10 atoms, 300 k-points) and 59 s (40 atoms, 24 k-points) on 4 vCPUs (Intel Xeon).", "r²SCAN single point (40 atoms, 96 k-points): 17 s on 16 vCPUs (AMD EPYC).", "r²SCAN single point with band energies, 2 runs (10 atoms, 72 k-points): 18 s (bands at 21 k-points) and 38 s (bands at 145 k-points) on 4 vCPUs (Intel Xeon).", "r²SCAN+SOC single point with band energies (10 atoms, 72 k-points, with a search for the band edges over many further k-points): 7 s on 16 vCPUs (AMD EPYC).", "Together these used 17 vCPU-minutes."]}}